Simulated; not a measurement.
{"property": "capture of carriers at a defect's level", "host": "crystalline InGaZnO₄, with Ga and Zn ordered in rows", "formula": "InGaZnO4", "space_group": "P2/m", "defect": "Hg on a site of Ga", "symbol": "Hg_Ga", "level": "(0/-1)", "series": ["Capture at the levels of Hg_Ga in crystalline InGaZnO₄, with Ga and Zn ordered in rows", "Capture at the (0/-1) level of Hg_Ga in crystalline InGaZnO₄, with Ga and Zn ordered in rows, alone and with a neighbouring defect", "Capture at the (0/-1) level of defects on a site of Ga in crystalline InGaZnO₄, with Ga and Zn ordered in rows", "Capture at the (0/-1) level of Hg on a cation's site, in several hosts"], "method": "Every value is calculated by DFT, and not measured, in our plane-wave PAW DFT code. Each is under its method's name: the screened hybrid HSE06; DD-r²SCAN, which is r²SCAN with a share of 1/ε∞ = 0.247 of unscreened exact exchange; the middle-range hybrid HISS; or plain r²SCAN, whose gap is too narrow. The cell has 168 sites, on r²SCAN's lattice, with one mean-value k-point and smooth cutoffs centred on 510 eV (HSE06 and HISS) and 540 eV (DD-r²SCAN and r²SCAN). Each charge's start came from a search of many sites, shapes and spins in r²SCAN and HSE06. HSE06 relaxed those starts. To find two states that a downhill path joins, one charge's structure is then given the other charge and relaxed. Each method relaxed both states at those spins, and followed each along the line through the minima, with closed shells kept unpolarised. Lower electronic states were searched for at both minima's structures, and not at the other points. The points take a looser SCF tolerance than the default, which moved a test's energy by under 0.2 meV. Where the carrier leaves its orbital on the defect, the difference of the two curves is extended as a straight line. Levels have Kumagai and Oba's correction (Phys. Rev. B 89, 195205), and count from that method's own band edges. The ions beyond the cell are added, as a second vibration that a point charge displaces, to the relaxation energies, Huang–Rhys factors, light, barriers and cross-sections. Cross-sections follow Alkauskas, Yan and Van de Walle (Phys. Rev. B 90, 075202), on each method's anharmonic curves. All take HSE06's electron–phonon coupling with the bands within 26 meV of the edge, uncorrected for the cell's charge, and a point charge's Sommerfeld factor at HSE06's harmonic mean mass. That analysis is by our own code. There is no spin–orbit coupling, dispersion term, vibrational entropy or narrowing of the gap by vibrations.", "lab_check": {"result": "This kind missed most of the marks that were set before it was compared with measurements. Only its levels passed. The figures are HSE06's, mostly for Si, Ge and GaN, and no gate oxide or silicon nitride was checked.", "levels": "Passed in HSE06 and DD-r²SCAN, and missed in the other two. 55 of 57 were found, and missed by 0.13 eV on average (10% of the gap), and by up to 0.67. DD-r²SCAN's missed by 0.13, HISS's by 0.18 and r²SCAN's by 0.28. Differences within a host missed by 0.14 eV, which is 90% of their mean size, though those over 0.2 eV had the right sign in 93% of pairs. The only three in oxides (Ga₂O₃ and ZnO) were all about 0.4 eV too shallow (34 to 71% of their depth). HSE06's gaps of GaN and AlN are 8% too narrow, and the other hybrids' 5 to 16% too wide. Oxides' gaps may be further off.", "relaxation_energies": "Missed. 20 were too large by 0.17 eV on average (53% of the measured mean), as an offset and not a factor, and the other hybrids' were larger still. In GaN about 0.07 eV of that comes from how the measured ones are defined. Changes within a host were good to 28%, and those over 0.1 eV had the right sign in 96% of pairs. Ten phonon energies were 37% too low, largely as they leave out the ions beyond the cell.", "light": "Missed. All 16 energies were too low, by 0.45 eV on average (17%; DD-r²SCAN's missed by 12% and HISS's by 11%) and by up to 1.3 in ZnO, though changes over 0.2 eV within a host all had the right sign. Ten widths in GaN were within 11% on average, but their order was unreliable.", "cross_sections": "Missed badly. 30 of 44 got a value. The 16 that release under three times their relaxation energy were off by a median factor of 10, and by up to 10⁵. The other 14 were off by a median factor of about 6,000, and by up to 10¹⁰ or more, nearly all too low, as were all 7 at attractive centres.", "barriers": "Missed. The cross-sections' own had a value for only 11, which missed by 0.02 eV on average, or as much as their size. Of the 16 classical barriers on the curves, 8 were under 0.1 eV, and the rest were 0.12 to 2.3 eV. So a high barrier or a small cross-section here doesn't show that the real capture is slow."}, "known_error": "A random sample, of 69 levels of 25 defects, was repeated in HSE06 in a cell about twice as large, at one k-point. In gaps over 2 eV the levels moved by 0.3% of the gap on average, the relaxation energies by 1.5% of their mean and the barriers by 5% of theirs. In narrower gaps those were 1.3%, 7% and 27%, the last mostly in a few cases. Cross-sections typically moved under twofold, but at worst by over 10⁵ (in Ge). By the later, fuller set of those repeats, about one in nine distances between the minima, and one in seven Huang–Rhys factors, moved by 10% or more. Searching 26 crossings in all coordinates changed their barriers by about 20% of their mean, and lowered 5 by over 0.1 eV. In a small cell, VASP's HSE06 repeated 172 sums of the two relaxation energies to 0.3% of their mean in the wider gaps, and to 0.5% in the narrower. In one more it ended in another electronic state, and was 55% higher. A barrier that rests on an extended curve is rough. Searching 47 defects again, with three times the random moves, found a state that was over 0.1 eV lower at 5 of their 154 stable charges (3%), all in oxides.", "definitions": "Q is the mass-weighted distance along the straight line from the higher charge's minimum (x = 0) to the lower's (x = 1). A charge's relaxation energy is its energy at the other's structure above its own minimum. Its phonon energy is from the cell's curvature along Q about that minimum, and its Huang–Rhys factor counts the phonons in its relaxation. A barrier on the curves is the least classical energy at which the two states meet, with the carrier at its band's edge. Tunnelling or a crossing off the line can make a real activation energy far lower, and a repulsive centre's field adds to it. Marcus's is (released − λ)²/4λ, for the mean relaxation energy λ, where the two are within twofold. A capture is inverted if it releases more than the final charge's relaxation energy. Light's energies are vertical ones, between the level and that band's edge. They're given where they lie in the gap and both charges keep the carrier on the defect, and don't show that it glows. A width is at half height, for a Gaussian. It takes one vibration along the line for all those in the cell, and so is narrower than they would give wherever soft and stiff ones both take part. A cross-section is for direct capture by many phonons alone, into one final structure, and is the coefficient over √(3kT/m), with the density-of-states mass. It leaves out capture through excited or hydrogen-like states, other vibrations, Auger capture and light, so a real one can be far larger. The carrier is taken to be in its band, though many oxides trap holes by themselves. A host's atom between the sites, with an empty site beside it, has sometimes just swung aside by about 1 Å, with its bonds whole. A small v is a vacancy.", "band_gap_eV": {"HSE06": 3.02, "DD-r²SCAN": 4.08, "HISS": 4.04, "r²SCAN": 1.79}, "level_above_valence_band_eV": {"HSE06": 1.2, "DD-r²SCAN": 1.65, "HISS": 1.53, "r²SCAN": 0.57}, "distance_between_the_minima_u½Å": {"HSE06": 2.23, "DD-r²SCAN": 2.26, "HISS": 2.42, "r²SCAN": 1.85}, "longest_move_of_an_atom_Å": {"HSE06": 0.18, "DD-r²SCAN": 0.17, "HISS": 0.18, "r²SCAN": 0.15}, "part_of_each_relaxation_energy_from_ions_beyond_the_cell_eV": 0.26, "states": [{"charge": 0, "net_spin_μB": 1, "structure_in_HSE06": "One Hg lies on a 5-fold site of Ga, with 5 O at 2.08 to 2.20 Å.", "relaxation_is_a_rough_one_from_an_extended_curve_in": "r²SCAN", "relaxation_energy_eV": {"HSE06": 0.77, "DD-r²SCAN": 0.81, "HISS": 0.89, "r²SCAN": 0.57}, "phonon_energy_meV": {"HSE06": 32, "DD-r²SCAN": 32, "HISS": 33, "r²SCAN": 30}, "Huang_Rhys_factor": {"HSE06": 20.0, "DD-r²SCAN": 21.0, "HISS": 23.0, "r²SCAN": 14.0}}, {"charge": -1, "net_spin_μB": 0, "structure_in_HSE06": "One Hg lies on a 5-fold site of Ga, with 5 O at 2.16 to 2.40 Å.", "relaxation_energy_eV": {"HSE06": 0.84, "DD-r²SCAN": 0.88, "HISS": 0.97, "r²SCAN": 0.68}, "phonon_energy_meV": {"HSE06": 30, "DD-r²SCAN": 31, "HISS": 30, "r²SCAN": 31}, "Huang_Rhys_factor": {"HSE06": 23.0, "DD-r²SCAN": 24.0, "HISS": 27.0, "r²SCAN": 17.0}}], "electron_capture": {"reaction": "Hg_Ga(0) + e⁻ → Hg_Ga(-1)", "centre": "neutral", "energy_released_eV": {"HSE06": 1.82, "DD-r²SCAN": 2.43, "HISS": 2.52, "r²SCAN": 1.22}, "Marcus's_barrier_eV": {"HSE06": 0.32, "DD-r²SCAN": 0.74, "HISS": 0.68, "r²SCAN": 0.14}, "emitted_light_eV": {"HSE06": 0.98, "DD-r²SCAN": 1.55, "HISS": 1.55, "r²SCAN": 0.55}, "its_width_at_0_K_eV": {"HSE06": 0.46, "DD-r²SCAN": 0.47, "HISS": 0.48, "r²SCAN": 0.43}, "absorbed_light_that_frees_the_carrier_eV": {"HSE06": 2.6, "DD-r²SCAN": 3.24, "HISS": 3.41}, "direct_multiphonon_cross_section_at_300_K_cm²": {"HSE06": 1.2e-17, "DD-r²SCAN": 2.9e-21, "HISS": 6.2e-21, "r²SCAN": 6.6e-16}, "its_range_among_the_hybrids_in_decades": 3.6, "in_HSE06": {"coupling_eV_per_u½Å": 0.037, "coupling_taken_at": "Hg_Ga(-1)", "Sommerfeld_factor_at_300_K": 1.0, "coefficient_at_300_K_cm³_per_s": 2.7e-10, "cross_section_cm²": {"150 K": 3.5e-18, "450 K": 3.7e-17}, "its_activation_energy_near_300_K_eV": 0.07}}, "hole_capture": {"reaction": "Hg_Ga(-1) + h⁺ → Hg_Ga(0)", "centre": "attractive", "energy_released_eV": {"HSE06": 1.2, "DD-r²SCAN": 1.65, "HISS": 1.53, "r²SCAN": 0.57}, "barrier_rests_on_an_extended_curve_in": "HSE06, DD-r²SCAN and r²SCAN", "barrier_on_the_curves_eV": {"HSE06": 0.07, "r²SCAN": 0.0}, "Marcus's_barrier_eV": {"HSE06": 0.05, "DD-r²SCAN": 0.19, "HISS": 0.1, "r²SCAN": 0.0}, "emitted_light_eV": {"HSE06": 0.42, "DD-r²SCAN": 0.84, "HISS": 0.63}, "its_width_at_0_K_eV": {"DD-r²SCAN": 0.42, "HISS": 0.44}, "absorbed_light_that_frees_the_carrier_eV": {"HSE06": 2.04, "DD-r²SCAN": 2.53, "HISS": 2.49, "r²SCAN": 1.25}, "doubts_on_the_cross_section": "An attractive centre often captures much faster through its hydrogen-like states.", "direct_multiphonon_cross_section_at_300_K_cm²": {"HSE06": 2.1e-17, "DD-r²SCAN": 2.3e-19, "HISS": 4.2e-18, "r²SCAN": 7.6e-17}, "its_range_among_the_hybrids_in_decades": 2.0, "in_HSE06": {"coupling_eV_per_u½Å": 0.0005, "coupling_taken_at": "Hg_Ga(0)", "Sommerfeld_factor_at_300_K": 18.0, "coefficient_at_300_K_cm³_per_s": 1.7e-10, "cross_section_cm²": {"150 K": 2.6e-17, "450 K": 1.9e-17}, "its_activation_energy_near_300_K_eV": 0.0}}, "agreement_between_methods": {"the_level_lies": {"in the gap's lower half": "HSE06, DD-r²SCAN, HISS and r²SCAN"}, "the_lower_barrier_on_the_curves_is": {"the hole's": "HSE06, DD-r²SCAN, HISS and r²SCAN"}, "the_electron's_capture_is": {"inverted": "HSE06, DD-r²SCAN, HISS and r²SCAN"}, "the_hole's_capture_is": {"inverted": "HSE06, DD-r²SCAN and HISS", "not inverted": "r²SCAN"}, "range_of_λ_among_the_hybrids_as_percent_of_its_mean": 14}, "atoms_in_HSE06": {"orbital_that_takes_the_carrier": "By Löwdin's projections at x = 0.5 and one k-point, which can make like atoms differ, it has 24% on O2 (mostly p), 18% on Hg1 (mostly d), 14% on O1 (mostly p), 11% on O3 (mostly p), 9% on O4 (mostly p) and 9% on O5 (mostly p), and 2% on the half of the atoms that is furthest from the defect.", "bonds_and_near_distances_that_change_most_Å_from_0_to_-1": ["O2–Hg1 2.160 → 2.404", "O1–Hg1 2.080 → 2.161", "Zn2–O2 2.069 → 1.992", "O2–Zn1 2.066 → 1.991", "In2–O1 2.228 → 2.163", "O1–In1 2.199 → 2.134"], "columns": "atom | place at x = 0, in Å from the defect's middle | move to x = 1, in Å | moments at x = 0 and 1, in μB | Bader charges likewise", "nearest_atoms": ["Hg1 | 0.00 0.00 0.00 | 0.00 0.00 0.07 | 0.20 0.00 | 1.23 1.06", "O1 | -0.01 0.00 2.08 | -0.01 0.00 0.15 | 0.14 0.00 | -1.17 -1.25", "O2 | 0.06 0.04 -2.16 | 0.00 0.00 -0.18 | 0.24 0.00 | -1.15 -1.30", "O3 | 1.86 1.08 -0.42 | 0.02 0.00 -0.05 | 0.12 0.00 | -1.21 -1.27", "O4 | -1.86 1.12 -0.32 | -0.03 0.02 -0.03 | 0.10 0.00 | -1.23 -1.28", "O5 | 0.04 -2.18 -0.33 | 0.01 -0.03 -0.04 | 0.10 0.00 | -1.23 -1.28", "Zn1 | -1.74 0.99 -2.50 | 0.05 -0.02 0.02 | 0.00 0.00 | 1.36 1.36", "Zn2 | -0.01 -2.00 -2.50 | 0.01 0.06 0.02 | 0.00 0.00 | 1.36 1.36", "In1 | -1.68 0.97 3.14 | 0.01 0.00 0.04 | 0.00 0.00 | 1.98 1.98", "In2 | 1.69 0.98 3.15 | -0.02 -0.01 0.03 | 0.00 0.00 | 1.98 1.98", "In3 | -0.03 -0.01 -5.48 | 0.01 0.01 0.07 | 0.00 0.00 | 1.98 1.98"]}, "curves_in_HSE06": {"columns": "x | Q in u½Å | the cell's energy in eV above its own minimum, of Hg_Ga(0) | of Hg_Ga(-1). Brackets mark a point that the curve leaves out, as one charge's electrons are changing their state there or before it, and a dash one that wasn't obtained.", "points": ["-1.70 | -3.80 | 2.658 | (5.343)", "-1.33 | -2.96 | 1.446 | 3.744", "-0.93 | -2.07 | 0.638 | 2.418", "-0.50 | -1.11 | 0.165 | 1.375", "0.00 | 0.00 | 0.000 | 0.582", "0.25 | 0.56 | 0.036 | 0.320", "0.50 | 1.12 | 0.139 | 0.139", "0.75 | 1.67 | 0.301 | 0.034", "1.00 | 2.23 | 0.512 | 0.000", "1.51 | 3.36 | (1.046) | 0.131", "2.09 | 4.66 | (1.597) | 0.586", "2.70 | 6.04 | – | 1.387", "3.36 | 7.51 | – | 2.589"]}, "host_crystal": {"primitive_cell_Å": ["6.6346 0.0248 0.0275", "-1.6479 2.8543 0.0000", "1.6985 0.9806 8.6074"], "supercell_matrix": [[-2, -3, 1], [0, 3, -1], [-1, -3, -1]], "nearest_image_Å": 13.2, "means_over_directions_in_r²SCAN": {"optical_permittivity": 4.05, "static_permittivity": 11.9, "mean_longitudinal_optical_phonon_meV": 70}, "masses_of_one_band_and_valley_in_HSE06": {"electron": {"density_of_states": 0.25, "harmonic_mean": 0.25}, "hole": {"density_of_states": 2.1, "harmonic_mean": 1.7}}}, "run_times": ["HSE06 relaxation and search for lower electronic states in our DFT code, 3 runs (168 atoms): 23 to 26 s each on one H200.", "HSE06 in our DFT code: both charges' relaxations, the points of both curves, and the searches for lower electronic states (168 atoms): 183 s on one H200.", "HSE06 relaxation of the perfect supercell, and band edges in the primitive cell, in our DFT code (168 atoms): 20 s on one H200.", "HSE06 electron–phonon couplings with the band edges in our DFT code (168 atoms): 132 s on one H200.", "DD-r²SCAN in our DFT code: both charges' relaxations, the points of both curves, and the searches for lower electronic states (168 atoms): 272 s on one H200.", "DD-r²SCAN relaxation of the perfect supercell, and band edges in the primitive cell, in our DFT code (168 atoms): 27 s on one H200.", "HISS in our DFT code: both charges' relaxations, the points of both curves, and the searches for lower electronic states (168 atoms): 261 s on one H200.", "HISS relaxation of the perfect supercell, and band edges in the primitive cell, in our DFT code (168 atoms): 41 s on one H200.", "r²SCAN in our DFT code: both charges' relaxations, the points of both curves, and the searches for lower electronic states (168 atoms): 724 s on 32 vCPUs (AMD EPYC).", "r²SCAN relaxation of the perfect supercell, and band edges in the primitive cell, in our DFT code (168 atoms): 18 s on 32 vCPUs (AMD EPYC)."]}